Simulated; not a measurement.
{"fragment": "I", "formula": "I", "covered_by": "PF3*, 2 in the cell, or 1.8 a nm²", "face": "CoSi₂(111)", "about": "Part of a network of reactions for the thermal atomic layer deposition of CoSi2 on itself. The slab was cut from the crystal at rev-vdW-DF2's lattice (a = 5.349 Å), and is 10.7 Å thick, with its lowest 50% of atoms held and Si outermost. In rev-vdW-DF2 it had the lowest surface energy of 18 endings of 9 low-index faces that aren't polar, each in its smallest cell, at chemical potentials midway between those of the film's equilibria with its two neighbouring solids. In rev-vdW-DF2's tests of this slab with Cl, CO and an adatom, a finer k-mesh than the energies' moved an energy of adsorption by up to 0.02 eV (1.6%), a wider cell (where the site was the same) by 0.01 eV (1.2%), and more held layers by 0.09 eV (7.5%), where the percentages are of those energies' mean size.", "method": "Plane-wave PAW DFT in our DFT code. rev-vdW-DF2 made the structures and vibrations, from starts that learned potentials proposed, and r²SCAN+rVV10, optB88-vdW and RPBE are single points on those structures. optB88-vdW is close kin to rev-vdW-DF2, so their agreement shows little. RPBE has no dispersion, so it binds large fragments too weakly, to the slab and to each other. A star marks what is adsorbed. Energies are electronic, with no zero-point energy unless they say so. PET-MAD ran with D3 dispersion. The slab is Co36Si72, with its lowest 54 atoms held, in a cell of 1.12 nm² by 27.5 Å, with a dipole correction. Its k-mesh is 2×2 shifted for structures and 3×3 shifted for energies, which are extrapolated from a Gaussian smearing of 0.2 eV. Each energy had a search for lower electronic states. rev-vdW-DF2's also tested for a magnet, and the other methods have spin only where it found one. In a bond or a structure the slab's atoms are marked (s) and the layer's (l), and z is from the slab's highest atom under the layer alone. Atoms count as bonded within 1.22 times the sum of their covalent radii plus 0.1 Å, and hollows of different stacking aren't told apart. Wavenumbers are with the slab held still, so by the reduced mass the stretch of a bond to one of its atoms is too low, by up to about half where that atom is much the lighter. The layer is held still too, so the stretch of a heavy atom's bond to one of its light atoms can be several times too low. The layer's copies are spectators, and whatever the equation names is added to them. Every structure has that same count, which stay whole on the slab but are arranged anew, and its energy is taken against the layer alone, as its own search arranged it, which needn't be the lowest way. What is added can squeeze the spectators into the rest of a small cell, which can cost more than on a wide face at this coverage. Only a metal atom that is added, bare or in a complex, may bond to spectators, and not if one of its ligands is their like. Any other bond to one counts as another species, and so as another step. Whether such a layer would form, or last at a process's temperature, isn't tested here.", "the_layer_alone_in_rev-vdW-DF2": {"copies_by_their_bonds": {"P to 1 Co": 2}}, "known_errors": ["Against 9 binding energies of H, O and small molecules on Ru, Rh and Ir, derived from measurements, the mean absolute error was 0.33 eV (29% of the mean size) in rev-vdW-DF2, 0.49 (43%) in r²SCAN+rVV10, 0.33 (29%) in optB88-vdW and 0.29 (25%) in RPBE. In rev-vdW-DF2, all of them were too strong. RPBE's error is mostly that of NH₃ and two alkanes, which it binds too weakly or not at all. In rev-vdW-DF2, 7 differences between them of over 0.2 eV (0.61 on average) were 25% off, and 100% had the right sign. So rev-vdW-DF2 missed our pass mark (0.2 eV and 25%, with differences under 50% off and 85% right in sign). Trends between faces are barely tested. No measured case had a halogen, a precursor or a large ligand, or was on Mo or a compound.", "That check is of clean faces. Among spectators only two values were checked, water's binding among O on Ru and CO's barrier to burning among O on Rh (with 0.44 of a layer, against the measured 0.5), and the mean absolute error was 0.18 eV (20% of the mean size) in rev-vdW-DF2, 0.33 (37%) in r²SCAN+rVV10, 0.18 (21%) in optB88-vdW and 0.27 (30%) in RPBE. These are too few for a pass.", "A lower arrangement may exist. A fragment that is no step's reactant has seldom had such a start.", "Of 161 random states and tops on covered faces, a search twice as long from another seed found one lower by over 0.1 eV for 29 (18%), by 1.12 eV at most, and only a higher one for 25. It found one for 1 of the 2 that had none.", "In 14 random cases with no spin in the narrower cells, VASP's r²SCAN+rVV10 gave the saddles' heights over their two ends within 0.008 eV of this program's on average (1.0% of their mean size), and 0.04 eV at worst."], "search": "The learned potential PET-MAD relaxed 65 starts, and then 32 changes to the lowest. Another learned potential relaxed the lowest again. DFT relaxed 4 of the proposed structures.", "reaction": "I(g) → I*", "its_energy_eV": {"covered": {"rev-vdW-DF2": -2.44, "r²SCAN+rVV10": -2.59, "optB88-vdW": -2.38, "RPBE": -1.87, "range": "0.72 eV, 31% of their mean size (0.21 eV without RPBE)", "signs": "agree"}, "clean": {"rev-vdW-DF2": -2.52, "r²SCAN+rVV10": -2.64, "optB88-vdW": -2.46, "RPBE": -1.97}}, "rise_from_the_clean_face_eV": {"rev-vdW-DF2": 0.08, "r²SCAN+rVV10": 0.05, "optB88-vdW": 0.08, "RPBE": 0.1, "range": "0.05 eV, of values near zero (0.03 eV without RPBE)", "signs": "agree"}, "in_rev-vdW-DF2": {"bonded": "I to 1 Co and 1 Si", "bonded_on_the_clean_face": "I to 1 Co and 1 Si", "bonds_to_the_slab_Å": {"I1–Co(s)": [2.67], "I1–Si(s)": [2.71]}, "bader_charge_e": -0.24, "work_function_eV": {"the_layer_alone": 5.28, "with_it": 5.1}, "wavenumbers_cm-1": "38 42 115", "to_the_nearest_spectators_Å": ["I1–F(l) 4.71", "I1–F(l) 5.69"], "structure_Å": "I1 0.00 0.00 2.04; Co(s) -0.45 0.26 -0.58; Si(s) 1.53 -0.88 -0.02; F(l) 4.05 -2.34 2.58; F(l) 5.23 2.16 2.59"}, "run_times": ["a search for a fragment's layers with the learned potential PET-MAD (144 atoms): 6,274 s on 16 vCPUs (AMD EPYC).", "anneals by molecular dynamics, and relaxations with a learned potential, and not DFT (116 atoms): 152 s on one shared H100.", "relaxations with a learned potential, and not DFT, 2 runs (116 to 117 atoms): 1 s each on one shared H100.", "rev-vdW-DF2 relaxation of a slab in our DFT code, 7 runs (116 to 117 atoms): 50 to 306 s each on 16 vCPUs (AMD EPYC, Intel Xeon).", "rev-vdW-DF2 single point on a slab in our DFT code, with a search for lower electronic states, 3 runs (116 to 117 atoms): 21 to 694 s each on 16 vCPUs (AMD EPYC, Intel Xeon).", "a search for a fragment's poses with the learned potential PET-MAD (109 atoms): 107 s on 16 vCPUs (AMD EPYC).", "a search for a fragment's poses among spectators with the learned potential PET-MAD (117 atoms): 307 s on 16 vCPUs (AMD EPYC).", "r²SCAN+rVV10 single point on a slab in our DFT code, with a search for lower electronic states, 2 runs (116 to 117 atoms): 178 to 209 s each on 16 vCPUs (AMD EPYC).", "optB88-vdW single point on a slab in our DFT code, with a search for lower electronic states, 2 runs (116 to 117 atoms): 71 to 100 s each on 16 vCPUs (AMD EPYC).", "RPBE single point on a slab in our DFT code, with a search for lower electronic states, 2 runs (116 to 117 atoms): 58 to 113 s each on 16 vCPUs (AMD EPYC, Intel Xeon).", "rev-vdW-DF2 force constants of an adsorbate by finite differences in our DFT code (117 atoms): 326 s on 16 vCPUs (Intel Xeon)."]}